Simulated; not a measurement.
{"formula": "SmAg2In", "space_group": "Fm-3m", "property": "plasma frequency and Fermi velocity", "method": {"name": "r²SCAN", "program": "Our DFT code and BoltzTraP2 26.3.1", "known_error": "In our tests on 28 metals, its plasma frequencies missed the measured ones by 13% in the median and were mostly too high, most of all in the magnets Fe and FeSn, at 1.7 and 2.6 times the measured."}, "notes": ["BoltzTraP2 interpolated the bands from 511 irreducible k-points. The sums over the Fermi surface are at 300 K, without spin–orbit coupling. The plasma frequency is Drude's, unscreened. All electrons are taken to have one mean free path λ, which isn't calculated. Correlations that make electrons heavier are left out.", "The remaining notes are on the crystal's structure and ground state.", "Sm is calculated as trivalent, with its 4f electrons held in the core, so their moment and levels are left out. Its PAW file is pslibrary's, regenerated with an added f projector that was set by agreement with VASP."], "structure": {"cell": {"a": 7.023}, "sites": [["Sm", "4a", 0, 0, 0], ["Ag", "8c", 0.25, 0.25, 0.25], ["In", "4b", 0.5, 0.5, 0.5]], "relaxed_in": "r²SCAN", "starting_structure": "a measured one from the Crystallography Open Database"}, "values": {"plasma_frequency_eV": 4.67, "rms_fermi_velocity_1e5_m_per_s": 7.31, "resistivity_times_mean_free_path_1e-16_ohm_m2": 17.2}, "ground_state": {"method": "r²SCAN", "program": "our DFT code", "energy_above_hull_meV_per_atom": 0, "magnetic_order_without_4f_moments": "none"}, "run_times": {"this_property": ["Our DFT code, r²SCAN single point with band energies, 7 runs (4 atoms, 8×8×8 k-mesh): from 6 s (bands at 45 k-points) to 15 s (bands at 511 k-points) on 4 vCPUs (AMD EPYC), summing to 72 s.", "BoltzTraP2, band interpolation and Boltzmann transport, 4 runs (4 atoms, 4 bands): from 9 s (84 irreducible k-points) to 11 s (511 irreducible k-points) on 4 vCPUs (Intel Xeon), summing to 40 s.", "Together these used 7.5 vCPU-minutes."]}}